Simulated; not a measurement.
{"material": "amorphous SiO₂/largely crystalline HfO₂ with an oxide layer of 75% Th and 25% Ba", "family": "dipole layers between amorphous silica and largely crystalline hafnia", "design": {"dopant": "Th", "codopant": "Ba", "share": 25}, "added_cations_1e14_per_cm2": {"Ba": 1.81, "Th": 5.44}, "method": "Learned potentials made this structure. NEP89 quenched the two films, and PET-MAD relaxed them, and then, with every mass set to 25 u, melted the middle of the stack at 5000 K, held it at 3200 K for 4.5 ps, cooled it to 1400 K in 9 ps and then to 100 K, and relaxed it. r²SCAN at 500 eV (PAW, Γ point, dipole correction) then relaxed it for up to 12 steps, towards 0.12 eV/Å. Atoms tagged 0 stayed where the potentials put them, and those tagged 2 moved as one body. The undoped stacks' and crystalline oxides' values were calculated beforehand in the DFT code, with the same PAW files. A threshold shift is the vacuum step of a blank, which is the same stack with a layer of HfO₂, less this stack's.", "check_against_measurements": "This method missed its check: for six elements, differences between mean shifts were 0.32 V off, where 0.25 was allowed and predicting no change gives 0.44. That supports a large change's direction, and not its size. The other quantities are unchecked. No measured shift was compared for Ba. No measured shift was compared for Th.", "limits": "There is no silicon channel, gate metal or fixed charge, and the layer was put at the interface by hand. The potentials have no explicit long-range electrostatics. PET-MAD's energies favour large dipoles more than r²SCAN's do, so it probably exaggerates differences between layers. The slab's free faces can set its gap. The melt's height is fixed by an assumed volume for each oxide, which the added thickness mostly repeats.", "note": "This is one small glass. Its step scatters from glass to glass by 0.6 to 1.2 V, depending on the layer, so only the mean of many is a prediction. A state's shares are as the DFT code divides it among the atoms, and another division would give other shares.", "zero_of_the_shifts": "The blank only adds HfO₂ to HfO₂, which should shift nothing, yet its vacuum step lies 0.26 ± 0.05 V from that of the stack with no layer, for an unknown cause. So the zero of these shifts is unsure by about that much, and those from the blank were mostly more negative than the measured ones.", "threshold_shift_of_all_cells_V": {"mean": -0.793, "standard_error": 0.072, "cells": 128, "mean_from_the_stack_with_no_layer": -0.529}, "r2SCAN": {"vacuum_step_hafnia_less_silica_eV": -1.031, "slab_gap_eV": 3.994, "highest_filled_state_shares": {"O": 0.96, "Si": 0.0, "Hf": 0.03, "Th": 0.01, "Ba": 0.0}, "lowest_empty_state_shares": {"O": 0.44, "Si": 0.0, "Hf": 0.43, "Th": 0.14, "Ba": 0.0}, "threshold_shift_V": -0.827, "largest_force_left_eV_per_angstrom": 1.206, "dopants": {"Ba": {"effective_coordination_number": 4.36, "oxygen_bond_angstrom": 2.643, "share_of_its_oxygens_on_Si": 0.36, "share_of_its_oxygens_on_Hf": 0.73}, "Th": {"effective_coordination_number": 6.27, "oxygen_bond_angstrom": 2.364, "share_of_its_oxygens_on_Si": 0.2, "share_of_its_oxygens_on_Hf": 0.8}}, "Si_O_Si_bridges": 44, "oxygens_on_one_Si": 8, "O_O_bonds": 0}, "structure_from_the_learned_potentials": {"cell_angstrom": [10.5, 10.5, 30.0], "elements": "O O Si O Si O O O O O Si Si O O O O O O O Si O O Si O O O O O Si O O O O Si O Si O Si O O Si O O O Si O O O Si O Si Si Si Si Si O O O O O O O O O Si Si Si Si O Si O Si Hf O O O Hf Hf O O O O O O Hf Hf O O O O O O O O O O O O O O O Hf Hf O O Hf Hf O O Hf Hf O O O Hf O O Hf Hf Hf O Hf O O O O O Hf O O Hf Hf O Hf O O O O Hf Hf O O Hf Hf Th O O O Ba O O Th Th Th Ba O O O Th O Th O O O O O", "tags": "0001001101111000001110110011010100000101011001001011111111001111100000001122122121212221211112212222221121111222212211221121211222112111121211121111111111111111111111", "positions_angstrom": [[3.497, 2.172, 6.366], [4.709, 10.22, 8.694], [0.591, 2.062, 8.728], [7.627, 2.708, 9.49], [2.102, 1.363, 6.377], [1.678, 7.81, 5.269], [0.765, 2.012, 10.308], [10.417, 8.499, 12.726], [9.574, 1.588, 8.385], [8.621, 0.656, 10.684], [6.812, 4.059, 9.859], [10.45, 6.929, 12.237], [3.104, 5.528, 10.375], [1.025, 2.388, 5.711], [9.637, 4.157, 6.46], [4.038, 8.484, 5.921], [7.383, 0.137, 8.336], [5.687, 0.768, 6.526], [3.888, 0.173, 15.401], [3.77, 6.921, 9.816], [7.395, 5.262, 10.785], [10.448, 8.305, 9.002], [4.619, 1.004, 9.648], [5.211, 7.054, 10.582], [1.365, 6.654, 7.649], [8.922, 6.267, 8.08], [7.841, 7.692, 10.026], [2.439, 7.901, 9.897], [2.509, 8.99, 6.027], [8.447, 0.005, 13.227], [2.26, 10.498, 5.501], [3.302, 1.12, 10.572], [4.19, 7.248, 8.297], [8.236, 1.189, 9.204], [9.948, 6.637, 5.734], [6.011, 10.142, 7.668], [7.526, 5.428, 6.04], [4.21, 9.596, 14.236], [5.747, 3.474, 6.441], [5.522, 6.444, 18.246], [4.978, 2.168, 6.981], [10.041, 6.507, 10.693], [1.496, 6.434, 12.398], [4.911, 2.234, 8.624], [9.001, 5.64, 6.588], [7.284, 2.245, 12.499], [5.216, 6.1, 6.401], [1.629, 1.094, 7.925], [0.843, 2.473, 11.831], [0.963, 3.523, 8.088], [3.333, 1.101, 12.208], [9.295, 7.179, 9.408], [5.833, 2.25, 11.771], [2.482, 5.253, 11.877], [6.804, 6.798, 10.954], [3.199, 8.292, 14.395], [6.793, 7.094, 12.533], [1.486, 3.938, 11.915], [6.573, 4.87, 8.494], [2.074, 9.091, 7.579], [4.533, 2.092, 12.736], [5.608, 3.56, 10.859], [9.845, 2.268, 12.471], [9.714, 0.248, 18.282], [8.569, 1.196, 12.21], [6.244, 4.941, 6.887], [4.938, 7.596, 6.929], [1.471, 7.997, 8.575], [6.199, 8.6, 7.201], [1.042, 6.544, 6.05], [1.518, 5.007, 5.766], [0.704, 3.779, 6.486], [10.189, 6.583, 20.42], [10.289, 4.894, 19.064], [6.597, 6.52, 22.916], [10.097, 3.996, 22.726], [8.745, 0.597, 16.686], [8.346, 5.404, 23.208], [8.342, 9.283, 24.662], [8.607, 5.189, 21.082], [6.596, 3.995, 22.724], [9.976, 7.985, 15.517], [3.096, 6.519, 22.918], [6.752, 4.072, 18.91], [4.846, 5.405, 23.208], [1.345, 0.157, 23.194], [8.349, 6.844, 24.728], [8.933, 2.742, 19.66], [10.095, 1.276, 22.908], [1.631, 9.417, 16.675], [7.012, 8.674, 18.883], [3.4, 1.168, 18.14], [1.107, 7.919, 21.008], [4.844, 9.284, 24.666], [4.846, 6.844, 24.731], [1.429, 0.245, 21.053], [6.593, 9.247, 22.713], [4.844, 4.03, 24.677], [10.096, 6.522, 22.906], [4.844, 1.588, 24.723], [10.096, 9.25, 22.711], [6.597, 7.994, 24.299], [3.387, 9.828, 17.291], [8.15, 0.198, 21.091], [3.096, 9.245, 22.712], [6.66, 7.753, 17.138], [3.098, 1.103, 20.122], [8.648, 7.824, 20.759], [4.908, 5.22, 21.124], [1.345, 5.404, 23.207], [10.096, 7.992, 24.293], [1.347, 4.031, 24.679], [1.345, 1.588, 24.725], [4.648, 8.285, 16.836], [3.096, 7.993, 24.299], [3.095, 1.271, 22.907], [9.683, 4.886, 16.409], [3.123, 8.131, 20.756], [10.096, 2.738, 24.306], [6.595, 2.737, 24.304], [4.73, 0.208, 21.12], [10.446, 3.564, 20.633], [8.344, 4.03, 24.681], [8.11, 6.268, 17.959], [3.094, 3.995, 22.723], [1.727, 2.768, 20.258], [4.43, 5.351, 15.891], [4.844, 0.155, 23.192], [1.341, 6.843, 24.728], [6.595, 1.272, 22.91], [6.433, 9.747, 20.42], [8.603, 4.159, 18.019], [8.345, 1.588, 24.727], [3.173, 4.444, 20.35], [3.432, 4.304, 18.362], [10.379, 7.708, 18.734], [1.236, 5.191, 21.134], [1.344, 9.283, 24.665], [10.377, 6.69, 17.009], [8.345, 0.158, 23.193], [8.092, 2.55, 16.744], [4.362, 2.716, 20.383], [3.587, 6.127, 17.6], [3.096, 2.737, 24.302], [10.099, 9.686, 20.139], [6.354, 0.915, 19.189], [6.934, 6.834, 15.296], [3.604, 10.153, 12.804], [8.716, 4.153, 14.269], [3.063, 6.49, 19.629], [1.827, 1.486, 12.692], [6.701, 6.402, 20.117], [0.981, 9.456, 14.633], [6.667, 2.558, 20.547], [5.046, 2.81, 17.086], [5.189, 8.063, 20.779], [10.149, 0.546, 15.331], [9.377, 6.271, 13.239], [4.814, 6.609, 14.199], [7.607, 9.474, 16.197], [8.084, 8.374, 14.008], [3.057, 9.456, 19.315], [3.728, 5.196, 12.88], [1.799, 6.506, 16.813], [5.816, 0.959, 10.763], [5.668, 8.983, 14.052]]}, "structure_after_r2SCAN": {"cell_angstrom": [10.5, 10.5, 30.0], "elements": "O O Si O Si O O O O O Si Si O O O O O O O Si O O Si O O O O O Si O O O O Si O Si O Si O O Si O O O Si O O O Si O Si Si Si Si Si O O O O O O O O O Si Si Si Si O Si O Si Hf O O O Hf Hf O O O O O O Hf Hf O O O O O O O O O O O O O O O Hf Hf O O Hf Hf O O Hf Hf O O O Hf O O Hf Hf Hf O Hf O O O O O Hf O O Hf Hf O Hf O O O O Hf Hf O O Hf Hf Th O O O Ba O O Th Th Th Ba O O O Th O Th O O O O O", "tags": "0001001101111000001110110011010100000101011001001011111111001111100000001122122121212221211112212222221121111222212211221121211222112111121211121111111111111111111111", "positions_angstrom": [[3.497, 2.172, 6.366], [4.709, 10.22, 8.694], [0.591, 2.062, 8.728], [7.624, 2.702, 9.444], [2.102, 1.363, 6.377], [1.678, 7.81, 5.269], [0.82, 1.991, 10.303], [10.466, 8.346, 12.773], [9.574, 1.588, 8.385], [8.657, 0.67, 10.673], [6.836, 4.046, 9.845], [10.527, 6.819, 12.169], [3.163, 5.515, 10.39], [1.025, 2.388, 5.711], [9.637, 4.157, 6.46], [4.038, 8.484, 5.921], [7.383, 0.137, 8.336], [5.687, 0.768, 6.526], [4.618, -0.252, 15.604], [3.803, 6.913, 9.822], [7.479, 5.232, 10.725], [10.448, 8.305, 9.002], [4.656, 0.995, 9.668], [5.272, 7.041, 10.547], [1.365, 6.654, 7.649], [8.922, 6.267, 8.08], [7.913, 7.673, 10.072], [2.456, 7.882, 9.89], [2.509, 8.99, 6.027], [8.395, -0.037, 13.176], [2.26, 10.498, 5.501], [3.39, 1.009, 10.665], [4.19, 7.248, 8.297], [8.236, 1.189, 9.204], [9.948, 6.637, 5.734], [6.011, 10.142, 7.668], [7.526, 5.428, 6.04], [4.543, 9.403, 14.222], [5.747, 3.474, 6.441], [6.252, 5.484, 18.156], [4.978, 2.168, 6.981], [10.173, 6.443, 10.605], [1.592, 6.412, 12.416], [4.911, 2.234, 8.624], [9.001, 5.64, 6.588], [7.364, 2.273, 12.485], [5.216, 6.1, 6.401], [1.629, 1.094, 7.925], [0.912, 2.441, 11.835], [0.963, 3.523, 8.088], [3.42, 1.055, 12.307], [9.334, 7.154, 9.406], [5.908, 2.25, 11.772], [2.561, 5.206, 11.896], [6.857, 6.746, 10.95], [3.584, 8.083, 14.457], [6.877, 6.943, 12.525], [1.524, 3.927, 11.887], [6.573, 4.87, 8.494], [2.074, 9.091, 7.579], [4.642, 2.054, 12.771], [5.644, 3.565, 10.87], [9.921, 2.209, 12.491], [10.423, -0.713, 18.189], [8.62, 1.177, 12.212], [6.244, 4.941, 6.887], [4.938, 7.596, 6.929], [1.471, 7.997, 8.575], [6.199, 8.6, 7.201], [1.042, 6.544, 6.05], [1.518, 5.007, 5.766], [0.704, 3.779, 6.486], [11.074, 5.773, 20.376], [11.128, 4.111, 18.925], [7.573, 5.663, 22.789], [11.073, 3.14, 22.6], [8.881, -0.312, 17.08], [9.323, 4.547, 23.082], [9.319, 8.426, 24.535], [9.575, 4.359, 20.981], [7.573, 3.138, 22.598], [10.509, 6.895, 15.625], [4.072, 5.662, 22.791], [7.639, 3.215, 18.994], [5.822, 4.548, 23.081], [2.321, -0.7, 23.067], [9.326, 5.988, 24.602], [9.858, 1.865, 19.554], [11.072, 0.419, 22.781], [2.236, 8.871, 16.838], [7.813, 7.614, 18.766], [4.25, 0.328, 18.153], [2.031, 7.096, 20.89], [5.82, 8.427, 24.539], [5.823, 5.987, 24.604], [2.378, -0.598, 20.95], [7.57, 8.39, 22.586], [5.821, 3.174, 24.55], [11.073, 5.665, 22.78], [5.82, 0.732, 24.596], [11.073, 8.393, 22.584], [7.573, 7.137, 24.172], [4.079, 9.019, 17.237], [9.094, -0.639, 20.962], [4.072, 8.388, 22.585], [7.306, 6.765, 17.015], [4.058, 0.259, 20.096], [9.483, 7.046, 20.672], [5.779, 4.407, 21.009], [2.321, 4.548, 23.08], [11.073, 7.135, 24.166], [2.323, 3.174, 24.552], [2.322, 0.731, 24.598], [5.173, 7.291, 16.691], [4.072, 7.136, 24.172], [4.072, 0.414, 22.78], [10.498, 3.841, 16.306], [4.049, 7.218, 20.657], [11.072, 1.881, 24.179], [7.572, 1.88, 24.178], [5.901, -0.551, 20.938], [11.361, 2.756, 20.491], [9.321, 3.173, 24.554], [8.83, 5.274, 17.664], [4.071, 3.138, 22.596], [2.652, 1.93, 20.189], [5.121, 4.613, 15.688], [5.821, -0.702, 23.066], [2.318, 5.986, 24.602], [7.572, 0.415, 22.783], [7.47, 8.696, 20.347], [9.405, 3.195, 17.901], [9.322, 0.731, 24.6], [4.069, 3.589, 20.2], [4.15, 3.443, 18.206], [11.17, 6.829, 18.674], [2.158, 4.363, 21.0], [2.321, 8.426, 24.538], [11.108, 5.655, 17.023], [9.322, -0.699, 23.066], [8.597, 1.681, 16.805], [5.309, 1.884, 20.23], [4.31, 5.29, 17.441], [4.072, 1.88, 24.176], [11.055, 8.856, 19.978], [7.511, -0.131, 18.822], [7.364, 6.286, 15.052], [3.706, 10.162, 13.044], [8.832, 4.167, 14.35], [3.906, 5.631, 19.497], [1.925, 1.51, 12.709], [7.559, 5.429, 19.99], [1.238, 8.564, 14.901], [7.569, 1.497, 20.385], [5.645, 2.014, 16.783], [6.117, 7.174, 20.742], [9.966, -0.797, 15.36], [9.442, 6.096, 13.078], [5.142, 6.294, 14.232], [7.73, 8.687, 16.287], [8.294, 8.316, 14.0], [4.036, 8.603, 19.271], [3.789, 5.109, 12.909], [2.534, 5.768, 16.657], [5.894, 0.978, 10.738], [5.968, 8.813, 13.879]]}, "run_times": ["melt and quench of 2 cells with the learned potential PET-MAD, 64 runs (166 atoms): 2,287 to 4,981 s each on 4 vCPUs (AMD EPYC, Intel Xeon).", "r²SCAN relaxation, 128 runs (166 atoms): 161 to 1,592 s each on 16 vCPUs (AMD EPYC, Intel Xeon).", "HSE06 single point, 4 runs (166 atoms): 442 to 631 s each on 16 vCPUs (AMD EPYC)."]}